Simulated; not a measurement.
{"formula": "Y6Pt2C", "space_group": "P2_1/c", "property": "electric field gradients and quadrupole couplings", "method": {"name": "r²SCAN", "program": "dft", "known_error": "These runs use's own PAW data, which differ from the ground state's."}, "notes": ["The gradients are for atoms at rest. Vzz is the tensor's principal value of largest size. A site's number counts its element's sites in the structure's order.", "Spin–orbit coupling is left out, which can move the gradients at and beside Pt. In our tests it moved some heavy elements' by next to nothing, and Bi's in Bi₂Se₃ by over half.", "We haven't compared a gradient at Pt with measurement, so the known error doesn't cover it."], "caution": "Some of these results are doubtful; see the notes after them.", "values": {"sites": {"Y1": {"Vzz_1e21_V_per_m2": 8.31, "asymmetry": 0.83}, "Y2": {"Vzz_1e21_V_per_m2": 9.46, "asymmetry": 0.9}, "Y3": {"Vzz_1e21_V_per_m2": 7.91, "asymmetry": 0.85}, "Pt": {"Vzz_1e21_V_per_m2": 20.3, "asymmetry": 0.33, "Vzz_axis": "towards a neighbouring Y"}, "C": {"Vzz_1e21_V_per_m2": -0.38, "asymmetry": 0.53}}}, "structure": {"cell": {"a": 6.586, "b": 7.053, "c": 11.5, "beta": 123.4}, "sites": [["Y", "4e", 0.125, 0.0378, 0.2413], ["Y", "4e", 0.2407, 0.7013, 0.0611], ["Y", "4e", 0.3606, 0.1814, 0.0567], ["Pt", "4e", 0.2919, 0.0881, 0.7566], ["C", "2a", 0, 0, 0]], "relaxed_in": "r²SCAN", "starting_structure": "a calculated one from the Alexandria database"}, "ground_state": {"method": "r²SCAN", "program": "dft", "energy_above_hull_meV_per_atom": 13, "magnetic_order": "none"}, "notes_on_the_results": {"notes": ["By Löwdin's projections in the DFT code, Pt's d orbitals hold 9.00 electrons, and dxy + dx²−y² − (dxz + dyz)/2 − dz² is +0.02, with z along the axis of Vzz. These counts move charge from anions to cations, so they compare only between sites with like neighbours, and to about 0.03 electron. A positive imbalance makes Vzz more positive, but uneven p orbitals, which aren't counted, often outweigh it.", "The gradient at Pt is what is left of large parts that cancel.", "At Y1, Y2, Y3 and C, a coarser mesh of k-points may change the gradient by up to a quarter, or by 0.04 × 10²¹ V/m² where it is small.", "Where the asymmetry is near 1, Vzz's sign and axis say little."]}, "run_times": {"this_property": ["r²SCAN single point with electric field gradients (18 atoms, 420 k-points): 77 s on 16 vCPUs (Intel Xeon).", "r²SCAN single point with electric field gradients on a coarser k-mesh as a check (18 atoms, 200 k-points): 72 s on 4 vCPUs (Intel Xeon).", "r²SCAN single point (18 atoms, 200 k-points): 20 s on 16 vCPUs (AMD EPYC).", "Together these used 31 vCPU-minutes."]}}